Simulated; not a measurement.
{"series": "The ions of Hf(NMe2)₂₋ₙ(OEt)ₙ, in the gas", "what_changes": "the number of NMe2 ligands that OEt replaces, n", "about": "These values are gathered from the members' own records, and the series may have further members that aren't given here. A pair of members is compared in the methods that have both. The methods disagree on it if two put it in opposite orders, each by more than any stated margin, and it's otherwise too close to tell if one is within that margin. Signs are counted likewise. A percentage is null where the mean size is within the margin. Agreement between methods doesn't show that they're right.", "quantities": [{"quantity": "the vertical ionisation energy, in eV", "methods_and_checks": ["Single points in PySCF, in a triple-zeta basis with diffuse functions (quadruple zeta for CCSD(T)), on ωB97X-D3(BJ) structures, with a shared spin–orbit shift and, unless the value is vertical, zero-point energy. A member may never have been made. The check that follows covers only the members that are marked as within it. On 24 measured vertical ionisation energies of transition metals' compounds (d⁰ and d¹⁰ halides and oxides, metallocenes and two carbonyls), ωB97M-V is off by a mean of 0.22 eV (2.3%), which passes the limit of 5% that was set beforehand, as do its trends."], "members": [{"member": "Hf(NMe2)2", "ωB97M-V": 6.07, "PBE0-D3(BJ)": 5.8, "r²SCAN-D4": 5.65, "B2GP-PLYP-D3(BJ)": 5.89, "CCSD(T)": 6.1}, {"member": "Hf(NMe2)(OEt)", "ωB97M-V": 6.29, "PBE0-D3(BJ)": 6.02, "r²SCAN-D4": 5.85, "B2GP-PLYP-D3(BJ)": 6.11, "CCSD(T)": 6.32}, {"member": "Hf(OEt)2", "ωB97M-V": 6.55, "PBE0-D3(BJ)": 6.28, "r²SCAN-D4": 6.09, "B2GP-PLYP-D3(BJ)": 6.37, "CCSD(T)": 6.56}], "agreement": {"margin": 0.05, "all methods": {"on_each_member's_sign": {"agree": 3, "disagree": 0}, "on_each_pair's_order": {"agree": 3, "disagree": 0}}, "PBE0-D3(BJ) against ωB97M-V": {"on_each_member's_sign": {"agree": 3, "disagree": 0}, "on_each_pair's_order": {"agree": 3, "disagree": 0}, "mean_difference": -0.27, "mean_absolute_difference_as_percent_of_the_mean_size": 4.3, "mean_absolute_difference_in_changes_between_members_as_percent_of_their_mean_size": 0.0}, "r²SCAN-D4 against ωB97M-V": {"on_each_member's_sign": {"agree": 3, "disagree": 0}, "on_each_pair's_order": {"agree": 3, "disagree": 0}, "mean_difference": -0.44, "mean_absolute_difference_as_percent_of_the_mean_size": 7.0, "mean_absolute_difference_in_changes_between_members_as_percent_of_their_mean_size": 8.3}, "B2GP-PLYP-D3(BJ) against ωB97M-V": {"on_each_member's_sign": {"agree": 3, "disagree": 0}, "on_each_pair's_order": {"agree": 3, "disagree": 0}, "mean_difference": -0.18, "mean_absolute_difference_as_percent_of_the_mean_size": 2.9, "mean_absolute_difference_in_changes_between_members_as_percent_of_their_mean_size": 0.0}, "CCSD(T) against ωB97M-V": {"on_each_member's_sign": {"agree": 3, "disagree": 0}, "on_each_pair's_order": {"agree": 3, "disagree": 0}, "mean_difference": 0.0233, "mean_absolute_difference_as_percent_of_the_mean_size": 0.4, "mean_absolute_difference_in_changes_between_members_as_percent_of_their_mean_size": 4.2}}}, {"quantity": "the adiabatic ionisation energy, in eV", "methods_and_checks": ["Single points in PySCF, in a triple-zeta basis with diffuse functions (quadruple zeta for CCSD(T)), on ωB97X-D3(BJ) structures, with a shared spin–orbit shift and, unless the value is vertical, zero-point energy. A member may never have been made. Each ion has the lowest form that any start reached. Other isomers weren't searched for, and may lie lower. The check that follows covers only the members that are marked as within it. On 23 measured adiabatic ionisation energies of transition metals' compounds (small oxides, carbonyls, Cp compounds and three monofluorides), ωB97M-V is off by a mean of 0.22 eV (2.9%), which passes the limit of 5% that was set beforehand, as do its trends."], "members": [{"member": "Hf(NMe2)2", "ωB97M-V": 5.87, "PBE0-D3(BJ)": 5.61, "r²SCAN-D4": 5.44, "B2GP-PLYP-D3(BJ)": 5.72, "CCSD(T)": 5.95}, {"member": "Hf(NMe2)(OEt)", "ωB97M-V": 5.97, "PBE0-D3(BJ)": 5.69, "r²SCAN-D4": 5.46, "B2GP-PLYP-D3(BJ)": 5.8, "CCSD(T)": 6.02}, {"member": "Hf(OEt)2", "ωB97M-V": 6.21, "PBE0-D3(BJ)": 5.91, "r²SCAN-D4": 5.68, "B2GP-PLYP-D3(BJ)": 6.04, "CCSD(T)": 6.25}], "agreement": {"margin": 0.05, "all methods": {"on_each_member's_sign": {"agree": 3, "disagree": 0}, "on_each_pair's_order": {"agree": 2, "disagree": 0, "too_close_to_tell": 1}}, "PBE0-D3(BJ) against ωB97M-V": {"on_each_member's_sign": {"agree": 3, "disagree": 0}, "on_each_pair's_order": {"agree": 3, "disagree": 0}, "mean_difference": -0.28, "mean_absolute_difference_as_percent_of_the_mean_size": 4.7, "mean_absolute_difference_in_changes_between_members_as_percent_of_their_mean_size": 11.8}, "r²SCAN-D4 against ωB97M-V": {"on_each_member's_sign": {"agree": 3, "disagree": 0}, "on_each_pair's_order": {"agree": 2, "disagree": 0, "too_close_to_tell": 1}, "mean_difference": -0.49, "mean_absolute_difference_as_percent_of_the_mean_size": 8.1, "mean_absolute_difference_in_changes_between_members_as_percent_of_their_mean_size": 29.4}, "B2GP-PLYP-D3(BJ) against ωB97M-V": {"on_each_member's_sign": {"agree": 3, "disagree": 0}, "on_each_pair's_order": {"agree": 3, "disagree": 0}, "mean_difference": -0.163, "mean_absolute_difference_as_percent_of_the_mean_size": 2.7, "mean_absolute_difference_in_changes_between_members_as_percent_of_their_mean_size": 5.9}, "CCSD(T) against ωB97M-V": {"on_each_member's_sign": {"agree": 3, "disagree": 0}, "on_each_pair's_order": {"agree": 3, "disagree": 0}, "mean_difference": 0.0567, "mean_absolute_difference_as_percent_of_the_mean_size": 0.9, "mean_absolute_difference_in_changes_between_members_as_percent_of_their_mean_size": 11.8}}}, {"quantity": "the adiabatic electron affinity, in eV", "methods_and_checks": ["Single points in PySCF, in a triple-zeta basis with diffuse functions (quadruple zeta for CCSD(T)), on ωB97X-D3(BJ) structures, with a shared spin–orbit shift and, unless the value is vertical, zero-point energy. A member may never have been made. Each ion has the lowest form that any start reached. Other isomers weren't searched for, and may lie lower. The check that follows covers only the members that are marked as within it. On 36 measured adiabatic electron affinities of transition metals' compounds (mostly oxides and carbonyls, with only two halides), ωB97M-V is off by a mean of 0.20 eV (9.8%), which passes the limit of 12% that was set beforehand, as do its trends."], "members": [{"member": "Hf(NMe2)2", "note": "In ωB97M-V the anion lies above the neutral and a free electron, so it's at best metastable. Hf(NMe2)2⁻ holds its electron so weakly that more diffuse functions might bind it markedly more.", "ωB97M-V": -0.09, "PBE0-D3(BJ)": 0.09, "r²SCAN-D4": 0.25, "B2GP-PLYP-D3(BJ)": -0.06, "CCSD(T)": -0.06}, {"member": "Hf(NMe2)(OEt)", "note": "Hf(NMe2)(OEt)⁻ holds its electron so weakly that more diffuse functions might bind it markedly more.", "ωB97M-V": 0.01, "PBE0-D3(BJ)": 0.17, "r²SCAN-D4": 0.37, "B2GP-PLYP-D3(BJ)": 0.01, "CCSD(T)": 0.03}, {"member": "Hf(OEt)2", "ωB97M-V": 0.1, "PBE0-D3(BJ)": 0.22, "r²SCAN-D4": 0.43, "B2GP-PLYP-D3(BJ)": 0.09, "CCSD(T)": 0.11}], "agreement": {"margin": 0.05, "all methods": {"on_each_member's_sign": {"agree": 1, "disagree": 1, "too_close_to_tell": 1}, "on_each_pair's_order": {"agree": 2, "disagree": 0, "too_close_to_tell": 1}}, "PBE0-D3(BJ) against ωB97M-V": {"on_each_member's_sign": {"agree": 1, "disagree": 1, "too_close_to_tell": 1}, "on_each_pair's_order": {"agree": 2, "disagree": 0, "too_close_to_tell": 1}, "mean_difference": 0.153, "mean_absolute_difference_as_percent_of_the_mean_size": 230.0, "mean_absolute_difference_in_changes_between_members_as_percent_of_their_mean_size": 31.6}, "r²SCAN-D4 against ωB97M-V": {"on_each_member's_sign": {"agree": 1, "disagree": 1, "too_close_to_tell": 1}, "on_each_pair's_order": {"agree": 3, "disagree": 0}, "mean_difference": 0.343, "mean_absolute_difference_as_percent_of_the_mean_size": 515.0, "mean_absolute_difference_in_changes_between_members_as_percent_of_their_mean_size": 15.8}, "B2GP-PLYP-D3(BJ) against ωB97M-V": {"on_each_member's_sign": {"agree": 2, "disagree": 0, "too_close_to_tell": 1}, "on_each_pair's_order": {"agree": 3, "disagree": 0}, "mean_difference": 0.00667, "mean_absolute_difference_as_percent_of_the_mean_size": 20.0, "mean_absolute_difference_in_changes_between_members_as_percent_of_their_mean_size": 21.1}, "CCSD(T) against ωB97M-V": {"on_each_member's_sign": {"agree": 2, "disagree": 0, "too_close_to_tell": 1}, "on_each_pair's_order": {"agree": 3, "disagree": 0}, "mean_difference": 0.02, "mean_absolute_difference_as_percent_of_the_mean_size": 30.0, "mean_absolute_difference_in_changes_between_members_as_percent_of_their_mean_size": 10.5}}}, {"quantity": "the peak of the total cross section for ionisation by electrons, in Å²", "methods_and_checks": ["The binary-encounter-Bethe (BEB) model, on PySCF's Hartree–Fock orbitals with its threshold moved to DFT's ionisation energy, or on G₀W₀'s levels from ωB97X-D3(BJ). Both have core potentials beyond Ne. On 1 measured peak cross section of a transition metal's compound, BEB on Hartree–Fock's levels is off by 0.30 Å² (2.0%), but that is too few to judge."], "members": [{"member": "Hf(NMe2)2", "BEB on Hartree–Fock's levels": 21.1, "BEB on G₀W₀'s levels": 24.0}, {"member": "Hf(NMe2)(OEt)", "BEB on Hartree–Fock's levels": 19.8, "BEB on G₀W₀'s levels": 22.5}, {"member": "Hf(OEt)2", "BEB on Hartree–Fock's levels": 18.5, "BEB on G₀W₀'s levels": 21.1}], "agreement": {"BEB on G₀W₀'s levels against BEB on Hartree–Fock's levels": {"on_each_member's_sign": {"agree": 3, "disagree": 0}, "on_each_pair's_order": {"agree": 3, "disagree": 0}, "mean_difference": 2.73, "mean_absolute_difference_as_percent_of_the_mean_size": 13.8, "mean_absolute_difference_in_changes_between_members_as_percent_of_their_mean_size": 11.5}}}, {"quantity": "the mean static electronic polarisability, in Å³", "methods_and_checks": ["ωB97M-V without its VV10 term, in PySCF, with all electrons in x2c-TZVPPall and diffuse functions. The polarisability is the electronic part alone, from the dipole in small static fields. The check that follows covers only the members that are marked as within it. On 16 measured polarisabilities (of hydrides, halides, three metallocenes and OsO4), ωB97M-V is off by a mean of 0.31 Å³ (3.6%), which passes the limit of 6% that was set beforehand, as do its trends."], "members": [{"member": "Hf(NMe2)2", "ωB97M-V": 22.2}, {"member": "Hf(NMe2)(OEt)", "ωB97M-V": 21.2}, {"member": "Hf(OEt)2", "ωB97M-V": 20.1}]}]}